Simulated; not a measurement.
{"formula": "PbNiIO6", "space_group": "P312", "property": "lattice thermal conductivity", "of": {"temperature_K": 600}, "method": {"name": "the phonons' Boltzmann equation by relaxation times, with three-phonon and isotope scattering but none by spins, and wave-like tunnelling between branches, on forces from r²SCAN", "program": "The DFT code and phono3py 4.13, with our own scripts for the force constants", "known_error": "In our tests near 300 K, some in PBEsol, crystals that were too anharmonic for this method or had imaginary modes came out at 0.3 to 4 times the measured value."}, "notes": ["The crystal is taken as perfectly ordered, and any mixing of its elements on one kind of site, as in a solid solution, would usually lower the conductivity, and greatly if their masses differ widely.", "The vibrations are calculated without spin–orbit coupling, which can shift them with such heavy atoms.", "The remaining notes are on the crystal's structure and ground state.", "r²SCAN can choose the wrong magnetic order, or give one to a crystal that really has none."], "caution": "Some of these results are doubtful; see the notes after them.", "values": {"conductivity_W_per_m_K": null}, "structure": {"cell": {"a": 5.096, "c": 5.434}, "sites": [["Pb", "1a", 0, 0, 0], ["Ni", "1d", "1/3", "2/3", 0.5], ["I", "1f", "2/3", "1/3", 0.5], ["O", "6l", 0.3814, 0.0087, 0.6968]], "relaxed_in": "r²SCAN", "starting_structure": "a calculated one from the Alexandria database"}, "ground_state": {"method": "r²SCAN", "program": "dft", "energy_above_hull_meV_per_atom": 0, "magnetic_order": "ferromagnetic"}, "notes_on_the_results": {"notes": ["The conductivity isn't settled, since the fitted force constants give imaginary phonons, among them one of 244i cm⁻¹ at Γ, with 90% of its kinetic energy on O. That may be the fit's error or a real instability.", "With the imaginary modes simply left out, phono3py gives 2.0 W/(m K) at 600 K, as a mean over directions, with principal values from 0.79 to 2.6. That is by relaxation times and tunnelling, and without four-phonon scattering. It may be far off, and counts as no value. In our test in DFT, five real crystals with modes of up to 110i cm⁻¹ came out at 0.3 to 1.9 times their measured conductivities.", "The forces are those of the ferromagnetic state that was calculated, at 0 K. Its spins then have less symmetry than the crystal, so the fit averages the force constants over their domains, and misses the harmonic forces by 5.4%. Heat that the spins carry is left out, and so is their scattering of phonons. That scattering would lower the lattice's part, above all where the spins are disordered. In our test at 300 K, MnF₂, MnO and MnTe, and NiO and Fe₂O₃ with a U, came out at 0.7 to 1.4 times their measured conductivities, but Cr₂O₃ at 3.4 times.", "A separate calculation of its harmonic spectrum, by frozen waves, found no imaginary mode at its own wavevectors.", "The remaining notes are on the crystal's structure and ground state.", "A distortion to a lower symmetry strains the crystal by up to 2.2% and shifts atoms by up to 0.08 Å, which is averaged out in the structure that is given.", "Without a U, the gap in r²SCAN of a compound with moments on an open d shell can be several times too narrow."]}, "run_times": {"this_property": ["Drawing of randomly displaced supercells: 1 s on 4 vCPUs (Intel Xeon).", "r²SCAN single point, 156 runs (spin-polarised): from 9 s (27 atoms, 24 k-points) to 73 s (45 atoms, 30 k-points) on 16 vCPUs, summing to 72 min.", "r²SCAN single point, 6 runs (27 atoms, 12 k-points, spin-polarised): 34 to 46 s each on 4 vCPUs (Intel Xeon), summing to 4.2 min.", "PBEsol+U single point, 4 runs (9 atoms, spin-polarised): from 12 s (45 k-points, light settings) to 21 s (72 k-points) on 4 vCPUs (Intel Xeon), summing to 59 s.", "PBEsol+U search for the lowest filling of the orbitals, 2 runs (9 atoms, 3×3×3 k-mesh, spin-polarised, light settings): 9 to 12 s each on 4 vCPUs (Intel Xeon).", "PBEsol+U relaxation, 3 runs (9 atoms, spin-polarised): from 29 s (144 k-points, 11 steps) to 43 s (320 k-points, 6 steps) on 16 vCPUs (Intel Xeon), summing to 1.8 min.", "PBEsol+U single point with band energies (9 atoms, 720 k-points, bands at 529 k-points, spin-polarised): 41 s on 16 vCPUs (Intel Xeon).", "phono3py, harmonic phonons, after a fit of force constants to given forces (9 atoms, 1,089 q-points): 37 s on 16 vCPUs (AMD EPYC).", "phono3py, phonon Boltzmann transport by relaxation times with three-phonon scattering, after a fit of force constants to given forces (9 atoms, 1,089 q-points): 2.2 min on 16 vCPUs (AMD EPYC).", "Together these used 21 vCPU-hours."]}}